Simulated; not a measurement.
{"material": "amorphous Zr₆₇Ir₂₇Si₆", "family": "amorphous metals", "design": {"base": "Zr", "second": "Ir", "second_percent": 27, "third": "Si", "third_percent": 6, "fourth": null, "fourth_percent": 0}, "nominal_atomic_percent": {"Ir": 27.0, "Si": 6.0, "Zr": 67.0}, "method": "One cell of this glass, which learned potentials quenched from the melt and DFT then relaxed. One cell's values scatter about the glass's. So fast a quench leaves more disorder than a real glass has, and the composition may really crystallise or unmix. VASP then calculated the cells in r²SCAN at one k-point, without spin. A cell counts as relaxed if no force is over 0.15 eV/Å. For the moduli, our DFT code relaxed the atoms of this cell further, to a tolerance of 0.01 eV/Å, in r²SCAN at one k-point, at VASP's volume and with spin treated as in VASP. No atom moved by more than 0.03 Å. Our DFT code then relaxed the atoms again under each of six strains, at ±1%. A cell gives no moduli if an atom then moves by over 0.15 Å. One k-point is coarse for a metal, so a finer mesh could move the moduli either way. The moduli are Voigt's averages, an upper bound. Neighbours are counted within the mean of their solid-angle shells, and their means are over the atoms. The mean bond length averages each kind of bond's median. The formation energy is from the elements' crystals and molecules, whose runs had their own cutoff and k-meshes, with no correction.", "check_against_measurements": {"summary": "Against measurements on amorphous metals, this method's mean error, and its root-mean-square error in a change, were: density 3% high and 9% (31 cases); Young's modulus 9% low and 17% (58 cases, and 2 with no value). Over amorphous materials of all sorts, they were 1% high and 2% for 50 bond lengths, and 1% high and 13% for 53 coordination numbers. No formation energy or thermal conductivity was compared. Magnetisations were compared almost only for alloys rich in Fe, Co and Ni. The spins start parallel, so a dilute alloy can keep a moment here and really be no ferromagnet, as Co₄₅Y₅₅ did, with 0.12 T. Moduli for which DFT relaxed the atoms under strain, as here, weren't compared with measurements. In those that were, a learned potential proposed how the atoms shift, which relaxes them less fully, and so gives stiffer values. So this record's method is probably further below measured moduli, on average, than that comparison shows.", "properties": {"density": {"bar": "missed, with an error in a change of 9%, against a bar of 5.5% and 80% for predicting no change", "least_change_taken_as_resolved": "10%"}, "Young's modulus": {"bar": "unchecked", "least_change_taken_as_resolved": "22%"}}}, "atoms_in_the_cell": {"Ir": 28, "Si": 6, "Zr": 69}, "density_g_per_cm3": 9.439, "youngs_modulus_gpa": 91.967, "mean_coordination": 12.427, "mean_bond_length_angstrom": 3.075, "formation_energy_ev_per_atom": -0.604, "bulk_modulus_gpa": 129.439, "shear_modulus_gpa": 33.283, "failures": [], "structure_from_the_learned_potential": {"cubic_cell_side_angstrom": 12.777, "positions_angstrom": {"Ir": [[11.793, 1.54, 7.082], [4.759, 9.264, 5.254], [0.799, 10.762, 3.489], [6.758, 3.651, 8.882], [9.216, 12.696, 6.885], [9.983, 9.452, 4.234], [8.865, 12.554, 1.091], [5.221, 9.534, 12.684], [1.265, 10.495, 0.567], [12.084, 2.932, 1.991], [3.947, 0.809, 6.732], [4.804, 3.626, 0.762], [10.474, 1.006, 3.205], [7.214, 3.437, 4.894], [7.017, 6.932, 2.37], [1.57, 6.39, 1.656], [1.774, 7.434, 10.095], [6.992, 1.208, 10.265], [8.901, 5.552, 0.429], [10.517, 3.845, 11.168], [5.046, 6.087, 7.914], [12.043, 10.013, 9.703], [1.79, 0.863, 10.25], [5.987, 11.855, 1.631], [7.094, 10.83, 6.327], [6.761, 8.959, 10.398], [10.57, 8.106, 0.366], [4.751, 10.76, 10.028]], "Si": [[12.774, 10.253, 7.379], [1.997, 3.315, 10.152], [9.269, 7.298, 8.129], [11.206, 0.57, 0.752], [0.889, 6.653, 6.107], [8.017, 5.798, 4.33]], "Zr": [[6.666, 8.469, 7.735], [12.77, 2.365, 4.519], [8.807, 11.86, 4.433], [4.355, 7.715, 10.181], [9.668, 2.178, 5.513], [2.501, 4.68, 5.208], [4.173, 0.976, 1.995], [1.95, 2.529, 7.403], [12.764, 5.224, 10.272], [7.055, 4.278, 2.104], [12.311, 4.335, 6.748], [2.451, 5.319, 12.089], [4.718, 4.174, 10.394], [10.024, 4.192, 3.452], [5.615, 6.21, 12.698], [4.846, 3.507, 7.111], [7.86, 8.161, 12.705], [3.179, 8.06, 7.099], [8.927, 2.033, 8.565], [3.553, 11.657, 12.241], [7.569, 8.522, 4.782], [10.901, 12.154, 8.849], [9.56, 2.802, 0.891], [4.383, 0.706, 9.433], [12.756, 2.603, 12.304], [4.622, 11.071, 7.421], [4.047, 5.639, 2.4], [2.502, 7.839, 3.967], [2.369, 5.442, 8.36], [2.914, 8.376, 0.252], [9.921, 9.789, 6.913], [6.664, 1.06, 6.382], [10.168, 6.623, 10.927], [12.755, 8.503, 1.982], [11.807, 5.46, 0.726], [11.173, 11.158, 2.439], [7.545, 11.7, 8.856], [7.575, 1.388, 3.058], [7.05, 11.387, 11.879], [12.45, 8.849, 5.074], [9.326, 9.362, 9.915], [12.762, 8.488, 11.674], [12.753, 5.591, 3.717], [5.28, 8.751, 2.531], [1.282, 12.627, 7.874], [2.504, 0.631, 4.487], [5.444, 11.774, 4.326], [4.746, 2.924, 4.116], [5.318, 6.298, 5.126], [2.251, 10.642, 5.667], [7.24, 6.35, 9.861], [12.164, 2.213, 9.499], [0.946, 0.3, 1.836], [6.499, 1.536, 0.082], [3.221, 10.818, 2.483], [11.941, 12.144, 5.412], [10.244, 10.684, 12.374], [8.075, 10.16, 2.041], [2.128, 10.162, 9.595], [0.071, 12.072, 11.507], [9.771, 7.217, 2.689], [12.172, 7.568, 8.287], [7.7, 5.217, 6.903], [7.802, 3.849, 11.381], [9.488, 0.904, 11.336], [10.127, 4.787, 8.68], [3.108, 2.053, 12.24], [1.915, 3.402, 2.134], [10.38, 6.617, 5.719]]}}, "structure_relaxed_by_dft": {"cubic_cell_side_angstrom": 12.773, "positions_angstrom": {"Ir": [[11.898, 1.35, 7.068], [4.858, 9.31, 5.299], [0.799, 10.663, 3.35], [6.796, 3.741, 8.879], [9.379, 12.617, 6.877], [10.051, 9.419, 4.19], [8.753, 12.555, 1.088], [5.236, 9.421, 12.744], [1.265, 10.435, 0.485], [12.051, 2.908, 1.985], [4.021, 0.824, 6.696], [4.79, 3.68, 0.681], [10.524, 0.947, 3.122], [7.273, 3.358, 4.955], [6.991, 6.871, 2.402], [1.769, 6.343, 1.77], [1.799, 7.371, 10.279], [6.935, 1.289, 10.141], [8.792, 5.501, 0.558], [10.445, 3.855, 11.14], [5.024, 6.035, 8.001], [12.021, 10.144, 9.567], [1.779, 0.912, 10.231], [5.881, 11.878, 1.499], [7.141, 10.886, 6.321], [6.862, 9.008, 10.425], [10.481, 8.504, 0.488], [4.738, 10.696, 10.022]], "Si": [[0.284, 10.063, 7.355], [1.946, 3.366, 10.159], [9.083, 7.435, 7.74], [11.15, 0.508, 0.654], [0.788, 6.561, 6.128], [7.995, 5.792, 4.316]], "Zr": [[6.41, 8.509, 7.72], [0.08, 2.365, 4.52], [8.924, 11.802, 4.429], [4.383, 7.751, 10.19], [9.772, 2.075, 5.467], [2.475, 4.606, 5.211], [4.122, 1.044, 2.002], [1.999, 2.495, 7.409], [12.735, 5.304, 10.403], [6.991, 4.169, 2.201], [12.176, 4.258, 6.746], [2.436, 5.262, 12.164], [4.681, 4.251, 10.352], [10.027, 4.164, 3.413], [5.629, 6.132, 12.707], [4.891, 3.516, 7.103], [7.772, 8.18, 12.764], [2.837, 8.221, 7.151], [8.951, 2.175, 8.556], [3.532, 11.645, 12.206], [7.686, 8.464, 4.937], [10.826, 12.311, 9.037], [9.485, 2.744, 0.899], [4.385, 0.658, 9.434], [12.747, 2.58, 12.291], [4.675, 11.114, 7.407], [4.153, 5.502, 2.565], [2.526, 7.783, 4.041], [2.345, 5.482, 8.324], [2.844, 8.38, 0.156], [10.064, 9.885, 6.854], [6.767, 1.013, 6.459], [10.114, 6.578, 11.344], [0.026, 8.337, 1.992], [11.908, 5.373, 0.756], [11.132, 10.978, 2.262], [7.67, 11.687, 8.899], [7.644, 1.375, 3.093], [6.854, 11.458, 11.766], [12.553, 8.846, 5.05], [9.422, 9.137, 9.795], [12.609, 8.592, 11.587], [12.77, 5.508, 3.704], [5.248, 8.686, 2.614], [1.245, 12.565, 7.883], [2.514, 0.572, 4.501], [5.51, 11.817, 4.272], [4.773, 2.784, 4.254], [5.255, 6.372, 5.229], [2.374, 10.681, 5.495], [7.25, 6.389, 9.817], [12.153, 2.384, 9.39], [0.855, 0.294, 1.914], [6.466, 1.543, 0.049], [3.275, 10.882, 2.422], [12.075, 12.128, 5.227], [9.976, 10.866, 12.136], [7.962, 10.205, 2.056], [2.092, 10.079, 9.718], [0.12, 12.088, 11.532], [9.811, 7.175, 2.639], [12.122, 7.582, 8.287], [7.725, 5.239, 6.843], [7.73, 3.9, 11.428], [9.391, 1.047, 11.291], [10.059, 5.041, 8.773], [3.099, 2.062, 12.258], [1.901, 3.414, 2.15], [10.52, 6.58, 5.626]]}}, "run_times": ["tight r²SCAN relaxation in our DFT code, 6 runs (97 to 103 atoms): 45 to 199 s each on 16 vCPUs (AMD EPYC, Intel Xeon).", "r²SCAN relaxations in our DFT code at a strain of each sign, 20 runs (97 to 103 atoms): 94 to 331 s each on 16 vCPUs (AMD EPYC, Intel Xeon)."]}